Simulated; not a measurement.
{"formula": "GaAlAs2", "space_group": "P-4m2", "property": "a dopant's or impurity's charge states, levels and formation energy", "of": {"defect": "Au on Ga's site"}, "series": ["Guests on Ga's site in GaAlAs2 (P-4m2)", "Au on Ga's site in different crystals"], "results": {"r²SCAN": {"method": {"name": "r²SCAN supercell at one k-point, searched from several starting structures in PBEsol, corrected for its size, and set against HSE06's band edges, with the energies of the states that are stable or nearly so from a larger supercell of 96 atoms at four k-points", "program": "VASP 6.6.1 for the supercells and the alignment of the band edges, and our DFT code for the host's permittivities, gap in HSE06 and competing phases, with our own scripts for the search, the relaxations and the size correction", "known_error": "As it's run here, against 33 measured levels of 4d and 5d metals on a site (21 in Si or Ge), this method was 0.18 eV off on average, or 14% of the gap (35% at worst), and mostly too high, where guessing mid-gap is 26% off. Any that it didn't find in the gap (5) count as at its edge. That passed our mark. The tests of the method as it's run here weren't blind: the calculation, and our rules for which values count, were refined after results on those cases had been seen, though nothing was fitted to them. Formation energies were checked only for 8 interstitial 3d metals in Si, and were 0.43 eV (16%) from measured ones on average, and mostly too low.", "formation_energies": "They are VASP's, all raised by 0.03 eV, which is our DFT code's difference from it on single points at a charge of −1, each with its own elements. That is because VASP's PAW files here are lighter."}, "values": {"host_band_gap_in_HSE06_eV": 1.85, "stable_charges": [0, -1, -2], "transition_levels": [{"charges": "0/-1", "above_valence_band_eV": 0.61, "below_conduction_band_eV": 1.24}, {"charges": "-1/-2", "above_valence_band_eV": 1.04, "below_conduction_band_eV": 0.8}], "formation_energy_with_fermi_level_at_valence_band_top_eV": {"+2": 2.04, "+1": 1.74, "0": 1.73, "-1": 2.34, "-2": 3.39}, "formation_energy_with_fermi_level_in_mid_gap_eV": 1.42, "growth_for_these_energies": {"favours_the_defect": "most", "chemical_potentials_from_elements_at_0_K_eV": {"Au": 0.0, "Ga": -0.83}, "in_equilibrium_with": ["elemental Au", "solid Au₂As₃ (structure by analogy)", "solid GaAs from the Materials Project"]}, "unpaired_electrons": {"0": 2, "-1": 1, "-2": 0}, "capture_of_a_carrier": {"check_of_the_relaxation_energy": {"method": "r²SCAN in VASP, on its own structures, corrected for each cell's size", "in_the_first_supercell_at_one_k_point_eV": 0.1, "in_96_atoms_with_four_k_points_eV": 0.09}, "charge_before": -2, "captures": "hole", "zero_phonon_line_eV": 1.04, "relaxation_energy_eV": 0.1, "mean_phonon_energy_meV": null, "huang_rhys_factor": null, "classical_barrier_to_nonradiative_capture_eV": null, "emission_peak_if_radiative_eV": 0.94, "emission_width_at_300_K_eV": 0.17}}, "bader_charges": {"method": "Bader's partition of r²SCAN's density in our DFT code, on VASP's structures and spins, in units of e. They are usually much smaller than formal charges.", "by_the_cell's_charge": {"0": {"guest": -0.22, "atom_that_it_replaces": 0.79, "nearest_neighbours": [{"element": "As", "count": 4, "mean_charge": -1.23, "in_the_perfect_crystal": -1.45}]}, "−1": {"guest": -0.26, "atom_that_it_replaces": 0.79, "nearest_neighbours": [{"element": "As", "count": 4, "mean_charge": -1.32, "in_the_perfect_crystal": -1.45}]}, "−2": {"guest": -0.31, "atom_that_it_replaces": 0.79, "nearest_neighbours": [{"element": "As", "count": 4, "mean_charge": -1.41, "in_the_perfect_crystal": -1.45}]}}}, "second_code": {"method": "Our DFT code repeated the stable states in r²SCAN as single points on VASP's structures and spins, with its own PAW files and its own energies of the elements. It then searched each for a lower electronic state, with the spin free and the atoms held. The structures, the band edges, any change in a larger supercell and any hydrogen-like estimate are taken from the first calculation, so those aren't checked.", "levels_above_valence_band": {"(0/−1)": {"VASP_eV": 0.61, "dft_eV": 0.61, "difference_as_percent_of_the_gap": 0.2}, "(−1/−2)": {"VASP_eV": 1.04, "dft_eV": 1.04, "difference_as_percent_of_the_gap": -0.1}}, "formation_energy_from_the_elements_in_mid_gap": {"VASP_eV": 2.22, "dft_eV": 2.25, "difference_as_percent": 1.4}, "search_by_charge": {"0": "It found no state more than 0.05 eV lower.", "−1": "It found no state more than 0.05 eV lower.", "−2": "It found no state more than 0.05 eV lower."}}, "g0w0": {"method": "Our DFT code ran G₀W₀ from r²SCAN, without spin–orbit coupling, on the host's own cell, with a k-mesh of 4×4×3, and on the defect's closed shells, with the supercell's 48 sites and one k-point. A closed shell's quasiparticle gives the level with the atoms held, and our own code corrects that for the cell's size, taking its charge as a point. VASP's energy of the relaxation that follows is added where an electron leaves, and subtracted where one arrives. A level that takes several electrons at once is the mean of its steps. These levels weren't converged in the cell's size or checked against measurements, and a d or f level can depend strongly on the functional from which G₀W₀ starts.", "host's_gap_eV": 2.04, "levels": {"(−1/−2)": {"r²SCAN's_level_as_percent_of_HSE06's_gap": 57, "G₀W₀'s_level_above_its_valence_band_eV": 1.08, "as_percent_of_its_gap": 53, "steps": [{"from_charge": -2, "to_charge": -1, "G₀W₀'s_level_with_the_atoms_held_eV": 1.18, "r²SCAN's_relaxation_energy_eV": 0.1, "change_in_a_larger_supercell_eV": -0.2}]}}}}, "HSE06": {"method": {"name": "HSE06 supercell at one k-point, with the atoms relaxed from where r²SCAN left them after a search in PBEsol, and corrected for its size, with r²SCAN's changes of energy in a larger supercell of 96 atoms at four k-points", "program": "Our DFT code, after the semilocal runs in VASP 6.6.1, with our own scripts for the search, the relaxations and the size correction", "known_error": "As it's run here, against 33 measured levels of 4d and 5d metals on a site (21 in Si or Ge), this method was 0.12 eV off on average, or 10% of the gap (32% at worst), and mostly too high, where guessing mid-gap is 26% off. Any that it didn't find in the gap (6) count as at its edge. That passed our mark. The tests of the method as it's run here weren't blind: the calculation, and our rules for which values count, were refined after results on those cases had been seen, though nothing was fitted to them."}, "values": {"host_band_gap_eV": 1.85, "stable_charges": [1, 0, -1, -2], "transition_levels": [{"charges": "+1/0", "above_valence_band_eV": 0.25, "below_conduction_band_eV": 1.59}, {"charges": "0/-1", "above_valence_band_eV": 0.54, "below_conduction_band_eV": 1.31}, {"charges": "-1/-2", "above_valence_band_eV": 0.97, "below_conduction_band_eV": 0.88}], "capture_of_a_carrier": {"check_of_the_relaxation_energy": {"method": "r²SCAN in VASP, on its own structures, corrected for each cell's size", "in_the_first_supercell_at_one_k_point_eV": 0.1, "in_96_atoms_with_four_k_points_eV": 0.09}, "charge_before": -2, "captures": "hole", "zero_phonon_line_eV": 0.97, "relaxation_energy_eV": 0.11, "mean_phonon_energy_meV": 31, "huang_rhys_factor": 3.8, "classical_barrier_to_nonradiative_capture_eV": 1.59, "emission_peak_if_radiative_eV": 0.85, "emission_width_at_300_K_eV": 0.19}}}, "DD-RSH-CAM": {"method": {"name": "DD-RSH-CAM supercell at one k-point, with the atoms relaxed from where r²SCAN left them after a search in PBEsol, and corrected for its size, with r²SCAN's changes of energy in a larger supercell of 96 atoms at four k-points", "program": "Our DFT code, after the semilocal runs in VASP 6.6.1, with our own scripts for the search, the relaxations and the size correction", "known_error": "As it's run here, against 31 measured levels of 4d and 5d metals on a site (21 in Si or Ge), this method was 0.17 eV off on average, or 13% of the gap (32% at worst), and mostly too high, where guessing mid-gap is 25% off. Any that it didn't find in the gap (6) count as at its edge. That passed our mark. It gave no value for 2 more. The tests of the method as it's run here weren't blind: the calculation, and our rules for which values count, were refined after results on those cases had been seen, though nothing was fitted to them."}, "values": {"host_band_gap_eV": 2.01, "stable_charges": [1, 0, -1, -2], "transition_levels": [{"charges": "+1/0", "above_valence_band_eV": 0.33, "below_conduction_band_eV": 1.68}, {"charges": "0/-1", "above_valence_band_eV": 0.58, "below_conduction_band_eV": 1.43}, {"charges": "-1/-2", "above_valence_band_eV": 1.01, "below_conduction_band_eV": 1.0}], "capture_of_a_carrier": {"check_of_the_relaxation_energy": {"method": "r²SCAN in VASP, on its own structures, corrected for each cell's size", "in_the_first_supercell_at_one_k_point_eV": 0.1, "in_96_atoms_with_four_k_points_eV": 0.09}, "charge_before": -2, "captures": "hole", "zero_phonon_line_eV": 1.01, "relaxation_energy_eV": 0.13, "mean_phonon_energy_meV": 31, "huang_rhys_factor": 4.2, "classical_barrier_to_nonradiative_capture_eV": 1.53, "emission_peak_if_radiative_eV": 0.89, "emission_width_at_300_K_eV": 0.2}}}}, "agreement": "The functionals r²SCAN, HSE06 and DD-RSH-CAM agree that this defect can turn negative (an acceptor level), but not on whether it can also turn positive (a donor level): in r²SCAN it is stable at a charge of 0, −1 and −2; in HSE06 and DD-RSH-CAM at +1, 0, −1 and −2. A level counts here however deep it is, and needn't dope the crystal. Of the levels that can be compared, (−1/−2) differs most: r²SCAN, HSE06 and DD-RSH-CAM put it 56%, 52% and 50% of the way up their gaps, and differ by 6% of the gap. These results aren't independent: the hybrids start from r²SCAN's structures and spins, or from each other's, and try no other charge, and r²SCAN takes HSE06's band edges. At a charge of +1 their spins differ, with a net moment of 3 μB in r²SCAN, 1 μB in HSE06 and 1 μB in DD-RSH-CAM.", "formation_energy_from_the_elements_in_mid_gap": {"about": "The guest comes from its element at 0 K, and any atom that it replaces returns to its own, so no compound limits their chemical potentials. The Fermi level is in the middle of HSE06's gap, and each method has its own lowest charge there. The elements have r²SCAN's structures and magnetic orders in each method, but for weak moments and moves worth under 0.05 eV, and any change that r²SCAN found in a larger supercell is added in each. Unless it's noted otherwise, the r²SCAN and rev-vdW-DF2 values are VASP's, shifted by our DFT code's difference from it on single points in r²SCAN. The HSE06 value comes from the same code and supercells as its levels, with no dispersion forces. The rev-vdW-DF2 value comes from single points in VASP on r²SCAN's structures and spins, at each charge within 0.5 eV of the lowest in r²SCAN. HSE06's and rev-vdW-DF2's formation energies haven't been checked against measurements.", "r²SCAN": {"program": "VASP, shifted towards our DFT code", "charge": -1, "energy_eV": 2.25}, "HSE06": {"program": "our DFT code", "charge": -1, "energy_eV": 2.32, "by_charge_with_fermi_level_at_valence_band_top_eV": {"+1": 2.45, "0": 2.71, "−1": 3.24, "−2": 4.21}}, "rev-vdW-DF2": {"program": "VASP, shifted towards our DFT code", "charge": -1, "energy_eV": 2.06}, "agreement": {"on_the_sign": "they agree", "spread_eV": 0.26, "spread_as_percent_of_the_mean_size": 12}}, "explaining_quantities": {"about": "These are for the first supercell, and the charges that came out stable, except those whose energy is only an estimate. Each functional relaxes from the last one's structure, and stops once it's predicted to gain under 8 meV more (16 in r²SCAN, after its first step), so distances may be a few hundredths of an Å off its own minimum, or still the last one's. One k-point can split bonds that should be equal, by as much as 6% for a soft centre in a narrow gap, and so a splitting of that size doesn't show a real distortion. A guest's move off its site may be false too. Orbitals are Kohn–Sham ones at the supercell's one k-point, which misses the band edges, and count from that functional's own valence-band top with no correction for the cell's charge, so they aren't transition levels. The nearest atoms needn't all be bonded.", "host_band_edges_on_r²SCAN's_structure_with_the_mean_potentials_aligned": {"r²SCAN": {"valence_band_top_eV": 0.0, "conduction_band_bottom_eV": 1.45}, "HSE06": {"valence_band_top_eV": -0.2, "conduction_band_bottom_eV": 1.65}}, "host_static_permittivity_in_r²SCAN_principal_values": [11.8, 11.8, 11.8], "r²SCAN": {"moments_and_shares": "within VASP's atomic spheres", "nearest_atoms_of_the_replaced_atom_Å": {"As": [2.46, 2.46, 2.46, 2.46]}, "by_charge": {"0": {"nearest_atoms_Å": {"As": [2.5, 2.52, 2.56, 2.56]}, "guest_off_its_site_Å": 0.09, "largest_move_of_a_host_atom_Å": 0.13, "the_cell's_moment_μB": 2, "moment_on_the_guest_μB": 0.27, "highest_filled_orbital": {"eV": 0.15, "percent_on_the_guest": 16}, "lowest_empty_orbital": {"eV": 0.33, "percent_on_the_guest": 28}}, "-1": {"nearest_atoms_Å": {"As": [2.51, 2.52, 2.54, 2.54]}, "guest_off_its_site_Å": 0.05, "largest_move_of_a_host_atom_Å": 0.1, "the_cell's_moment_μB": 1, "moment_on_the_guest_μB": 0.15, "highest_filled_orbital": {"eV": 0.34, "percent_on_the_guest": 23}, "lowest_empty_orbital": {"eV": 0.68, "percent_on_the_guest": 28}}, "-2": {"nearest_atoms_Å": {"As": [2.51, 2.51, 2.54, 2.54]}, "guest_off_its_site_Å": 0.06, "largest_move_of_a_host_atom_Å": 0.1, "the_cell's_moment_μB": 0, "highest_filled_orbital": {"eV": 0.67, "percent_on_the_guest": 30}, "lowest_empty_orbital": {"eV": 2.24, "percent_on_the_guest": 1}}}}, "HSE06": {"moments_and_shares": "Hirshfeld's and Voronoi's, in our DFT code", "nearest_atoms_of_the_replaced_atom_Å": {"As": [2.46, 2.46, 2.46, 2.46]}, "by_charge": {"+1": {"nearest_atoms_Å": {"As": [2.47, 2.52, 2.54, 2.58]}, "guest_off_its_site_Å": 0.13, "largest_move_of_a_host_atom_Å": 0.13, "the_cell's_moment_μB": 1, "moment_on_the_guest_μB": 0.19, "highest_filled_orbital": {"eV": -0.2, "percent_on_the_guest": 13}, "lowest_empty_orbital": {"eV": 0.5, "percent_on_the_guest": 16}}, "0": {"no_atom_moved_in_this_functional": true, "nearest_atoms_Å": {"As": [2.5, 2.52, 2.56, 2.56]}, "guest_off_its_site_Å": 0.09, "largest_move_of_a_host_atom_Å": 0.13, "the_cell's_moment_μB": 2, "moment_on_the_guest_μB": 0.37, "highest_filled_orbital": {"eV": 0.09, "percent_on_the_guest": 9}, "lowest_empty_orbital": {"eV": 0.64, "percent_on_the_guest": 19}}, "-1": {"no_atom_moved_in_this_functional": true, "nearest_atoms_Å": {"As": [2.51, 2.52, 2.54, 2.54]}, "guest_off_its_site_Å": 0.05, "largest_move_of_a_host_atom_Å": 0.1, "the_cell's_moment_μB": 1, "moment_on_the_guest_μB": 0.2, "highest_filled_orbital": {"eV": 0.28, "percent_on_the_guest": 13}, "lowest_empty_orbital": {"eV": 0.99, "percent_on_the_guest": 19}}, "-2": {"no_atom_moved_in_this_functional": true, "nearest_atoms_Å": {"As": [2.51, 2.51, 2.54, 2.54]}, "guest_off_its_site_Å": 0.06, "largest_move_of_a_host_atom_Å": 0.1, "the_cell's_moment_μB": 0, "highest_filled_orbital": {"eV": 0.59, "percent_on_the_guest": 18}, "lowest_empty_orbital": {"eV": 2.59, "percent_on_the_guest": 1}}}}, "DD-RSH-CAM": {"moments_and_shares": "Hirshfeld's and Voronoi's, in our DFT code", "nearest_atoms_of_the_replaced_atom_Å": {"As": [2.46, 2.46, 2.47, 2.47]}, "by_charge": {"+1": {"nearest_atoms_Å": {"As": [2.48, 2.52, 2.54, 2.58]}, "guest_off_its_site_Å": 0.12, "largest_move_of_a_host_atom_Å": 0.13, "the_cell's_moment_μB": 1, "moment_on_the_guest_μB": 0.17, "highest_filled_orbital": {"eV": -0.19, "percent_on_the_guest": 12}, "lowest_empty_orbital": {"eV": 0.63, "percent_on_the_guest": 15}}, "0": {"nearest_atoms_Å": {"As": [2.49, 2.51, 2.56, 2.56]}, "guest_off_its_site_Å": 0.1, "largest_move_of_a_host_atom_Å": 0.12, "the_cell's_moment_μB": 2, "moment_on_the_guest_μB": 0.34, "highest_filled_orbital": {"eV": 0.08, "percent_on_the_guest": 8}, "lowest_empty_orbital": {"eV": 0.74, "percent_on_the_guest": 17}}, "-1": {"nearest_atoms_Å": {"As": [2.51, 2.52, 2.53, 2.54]}, "guest_off_its_site_Å": 0.04, "largest_move_of_a_host_atom_Å": 0.1, "the_cell's_moment_μB": 1, "moment_on_the_guest_μB": 0.18, "highest_filled_orbital": {"eV": 0.26, "percent_on_the_guest": 12}, "lowest_empty_orbital": {"eV": 1.09, "percent_on_the_guest": 17}}, "-2": {"nearest_atoms_Å": {"As": [2.51, 2.51, 2.53, 2.53]}, "guest_off_its_site_Å": 0.05, "largest_move_of_a_host_atom_Å": 0.09, "the_cell's_moment_μB": 0, "highest_filled_orbital": {"eV": 0.57, "percent_on_the_guest": 16}, "lowest_empty_orbital": {"eV": 2.66, "percent_on_the_guest": 1}}}}}, "structure": {"host": {"relaxed_in": "r²SCAN", "relaxed_by": "our DFT code", "cell": {"a": 4.014, "c": 5.669}, "sites": [["Ga", "1a", 0, 0, 0], ["Al", "1c", 0.5, 0.5, 0.5], ["As", "2g", 0, 0.5, 0.2507]], "starting_structure": "an ordered model of a disordered alloy, made by putting other elements into a structure from the Materials Project or the Crystallography Open Database and relaxing it with the learned potential PET-OMat"}, "defect_in_r²SCAN": {"supercell_vectors_Å": [[-4.014, -8.028, -5.669], [4.014, -8.028, 5.669], [-8.028, 4.014, 5.669]], "the_16_nearest_atoms_from_the_guest_by_charge_Å": {"0": [["As", -2.11, 0.01, -1.34], ["As", 2.15, 0.0, -1.3], ["As", 0.04, 2.05, 1.53], ["As", 0.05, -2.05, 1.53], ["Al", -2.0, -1.98, -2.74], ["Al", 2.04, -1.99, -2.72], ["Al", 2.04, 2.0, -2.71], ["Al", -2.01, 2.0, -2.74], ["Ga", 0.05, -4.02, 0.07], ["Ga", 0.01, 4.03, 0.08], ["Al", -1.98, -2.0, 2.9], ["Al", -1.98, 2.0, 2.91], ["Ga", -4.07, 0.01, 0.07], ["Al", 2.06, -2.01, 2.92], ["Al", 2.06, 2.01, 2.92], ["Ga", 4.13, 0.0, 0.09]], "-1": [["As", -2.07, 0.0, -1.42], ["As", 2.08, 0.01, -1.42], ["As", 0.01, -2.0, 1.56], ["As", 0.01, 2.01, 1.55], ["Ga", 0.01, -3.94, 0.06], ["Ga", -0.02, 3.95, 0.05], ["Al", 2.04, -1.97, -2.8], ["Al", -2.03, -1.98, -2.8], ["Al", -2.04, 1.98, -2.8], ["Al", 2.04, 1.99, -2.8], ["Ga", -4.02, 0.0, -0.01], ["Ga", 4.03, 0.02, 0.01], ["Al", -2.01, 2.02, 2.89], ["Al", -2.01, -2.01, 2.9], ["Al", 2.02, -2.02, 2.9], ["Al", 2.03, 2.03, 2.9]], "-2": [["As", 2.06, 0.0, -1.43], ["As", -2.07, -0.02, -1.42], ["As", -0.01, 2.03, 1.52], ["As", -0.02, -2.04, 1.52], ["Al", 2.01, 1.98, -2.78], ["Al", -2.07, 1.96, -2.78], ["Al", 2.02, -1.99, -2.78], ["Ga", -0.05, 3.98, 0.1], ["Ga", -0.02, -3.99, 0.11], ["Ga", 3.99, 0.01, 0.02], ["Al", -2.07, -1.99, -2.78], ["Ga", -4.02, -0.01, -0.01], ["Al", -1.99, 2.03, 2.88], ["Al", 1.95, -2.05, 2.89], ["Al", 1.96, 2.04, 2.9], ["Al", -2.0, -2.04, 2.88]]}}}, "notes": {"on all the methods": ["Charges from +2 to −2 were calculated, in a supercell of 48 atoms whose images lie 10.6 Å apart. There, at one mean-value k-point, away from Γ, VASP relaxed 54 defect structures with PBEsol, and then, with r²SCAN, the best at each charge that the defect held. A relaxation stops, often at its first step in the second functional, once it is predicted to gain under 4 meV more in the first or 8 meV in the second (16 after its first step), and that gain is counted. One that runs out of steps may have up to 50 meV left. The size correction (after Kumagai and Oba) uses a static permittivity of 11.8. Of the structures in PBEsol, 36 began from random distortions, at charges of +2, +1, 0, −1 and −2. Where PBEsol left other forms near the best there, the lowest few were relaxed in r²SCAN too. That stage found no clearly lower state that is counted.", "An electron that might trap itself beside it wasn't sought.", "Only the nearest neighbours are listed, so longer bonds may be left out.", "Every value leaves out spin–orbit coupling, which in r²SCAN narrows the host's gap by 0.10 eV (7%). It is strong in the 5d shell of Au, so any level or spin that involves that shell is less sure.", "The host was relaxed with its symmetry kept. On a coarser k-mesh that both codes took, VASP's gap with the supercell's PAW files differs from our DFT code's in HSE06 by −0.003 eV (−0.2%), and in DD-RSH-CAM by −0.003 eV (−0.2%).", "DD-RSH-CAM's share of exact exchange comes from the electronic permittivity in r²SCAN, and wasn't made self-consistent. Fitted to the screening in the random-phase approximation on r²SCAN's bands, its inverse range is 1.20 Å⁻¹.", "The search can still miss a lower structure. In 91 settled defects of a random sample, twelve further random starting structures at each charge that they held lowered the least energy at some Fermi level by over 0.1 eV in 11, in r²SCAN's first supercell. The median of those falls was 0.4 eV (17% of the gap), and the largest 1.9 eV. Counting unstable charges too, 27 of 424 states fell by over 0.1 eV. This record's values include no such further random structures.", "To scale any error here, 0.1 eV is 5.4% of this crystal's gap in HSE06. The tests and other runs of ours that the methods' notes cite mostly used earlier builds of the programs."], "on r²SCAN": ["Aligned by the mean electrostatic potential, HSE06's valence-band top lies 0.20 eV below r²SCAN's, and its conduction-band bottom 0.19 eV above r²SCAN's, whose gap is 1.45 eV with the supercell's settings. Unless it is said below, a deep level stays put while those edges move, so its depth changes by that edge's shift.", "With r²SCAN, VASP also relaxed the states that are stable or nearly so in a larger supercell, of 96 atoms whose images lie 13.9 Å apart, and corrected them likewise. That changed their energies by +0.17 eV at +2, +0.08 eV at +1, +0.12 eV at 0, +0.13 eV at −1 and −0.06 eV at −2. In that cell they and the perfect crystal were last relaxed with four k-points in place of one, which by itself changed their energies by up to 0.08 eV, except that a state with a trapped or a widely spread carrier kept one, and takes that change from a state without it. The results include those changes, while the structures and the relaxation that follows a capture are the first cell's. Any other charge takes the change of the nearest one that was repeated. Counting from the valence-band top, the first cell alone gave (0/−1) at 0.60 eV; (−1/−2) at 1.24 eV. A still larger cell might move (−1/−2) and the formation energy by up to as much again, either way.", "No positive state was found to be stable in the gap (though the crossing (+1/0) lies only 0.01 eV inside the valence band).", "At a charge of 0, with two unpaired electrons and 53% of the atoms' spin on one Au and two As, it has 4 As at 2.50 to 2.56 Å, where Ga had 4 As at 2.46 Å. At a charge of −1, with one unpaired electron and 62% of the atoms' spin on one Au and two As, it has 4 As at 2.51 to 2.54 Å, where Ga had 4 As at 2.46 Å. At a charge of −2, it has 4 As at 2.51 to 2.54 Å, where Ga had 4 As at 2.46 Å.", "These energies put the crystal 4 meV per atom above its competing phases of other formulas, which is within the functional's error, so it is taken as level with them, which narrows the chemical potentials' range or fixes them.", "At a charge of −2 the defect can capture a hole from the valence-band top, which frees 1.04 eV. The atoms then move, by 1.4 amu^½ Å in mass-weighted distance, and give 0.10 eV to phonons, so the emission peaks at 0.94 eV. Of that relaxation, 0.03 eV is the correction for the cell's size, mostly for the ions' polarisation beyond it. The motion and its forces are only those within the cell. They relax too little within the cell for the phonons' energy to be told from noise, but by a classical estimate the band is 0.17 eV wide at half its height at 300 K. As it came, that energy is 31 meV, for a Huang–Rhys factor of 3.2, which is only for information. The two states' parabolas cross 2.2 eV up, which is the classical barrier to capture without light. Any error in HSE06's gap passes into these energies. This isn't the light of a transition within Au's own d or f shells, which wasn't calculated. With so little relaxation the barrier can't be told from noise either. In our tests of an earlier version of this method in GaN, emission peaks were 0.15 to 0.9 eV too low, or 4 to 26% of its gap.", "Where Au has a partly filled d or f shell, its levels are less sure, since r²SCAN misplaces such a shell.", "With the Fermi level less than 0.15 eV below the conduction-band bottom its energy is below zero, so it would form until it had pushed the Fermi level back.", "At a charge of +2 and +1, where it isn't stable, the last carriers may be the band's own, which only so small a cell holds near the defect.", "The chemical potentials rest on energies at 0 K in r²SCAN, by our DFT code, of the elements, the host and any competing phases, each relaxed within its symmetry and searched for lower magnetic states in small cells. Those phases were picked from lists of known and predicted crystals by earlier calculations and learned potentials' estimates, so one may have been missed. Unmeasured cells that seem to be only the host with a little of the guest weren't counted.", "The potentials depend on a compound of which our lists have no measured structure. If it isn't really so stable, the defect would usually cost less."], "on HSE06": ["Our DFT code then relaxed the perfect cell and seven of the defect's structures in HSE06, on the same lattice. The perfect cell's atoms hardly moved. The valence-band top and the gap of 1.85 eV are HSE06's by our DFT code for the crystal's own cell, whose atoms were relaxed likewise, but on a k-mesh and with its symmetry kept. That hardly changed the gap.", "At each structure's end our DFT code searched for a lower electronic state, with the net spin free. The atoms were held in that search, so it can miss a state that is lower only once they have moved. For the states that count it found none more than 0.03 eV lower.", "With r²SCAN, VASP also relaxed the states that are stable or nearly so in a larger supercell, of 96 atoms whose images lie 13.9 Å apart, and corrected them likewise. That changed their energies by +0.17 eV at +2, +0.08 eV at +1, +0.12 eV at 0, +0.13 eV at −1 and −0.06 eV at −2. In that cell they and the perfect crystal were last relaxed with four k-points in place of one, which by itself changed their energies by up to 0.08 eV, except that a state with a trapped or a widely spread carrier kept one, and takes that change from a state without it. HSE06 wasn't run in that cell, and its energies at those charges are given the same changes. A still larger cell might move a level by up to as much again, either way. Any other charge takes the change of the nearest one that was repeated.", "As the Fermi level rises through the gap, the defect's charge goes from +1 to 0, then −1, then −2. (+1/0) lies 0.25 eV above the valence-band top and 1.59 eV below the conduction-band bottom. (0/−1) lies 0.54 eV above the valence-band top and 1.31 eV below the conduction-band bottom. (−1/−2) lies 0.97 eV above the valence-band top and 0.88 eV below the conduction-band bottom.", "Counting from the valence-band top, the study from r²SCAN's energies, in the same gap, has (0/−1) at 0.61 eV; (−1/−2) at 1.04 eV.", "At a charge of 0, with two unpaired electrons and 57% of the atoms' spin on one Au and three As, it has 4 As at 2.50 to 2.56 Å, where Ga had 4 As at 2.46 Å. At a charge of +1, with one unpaired electron and 48% of the atoms' spin on one As and one Au, it has 4 As at 2.47 to 2.58 Å, where Ga had 4 As at 2.46 Å. At a charge of −1, with one unpaired electron and 58% of the atoms' spin on two As and one Au, it has 4 As at 2.51 to 2.54 Å, where Ga had 4 As at 2.46 Å. At a charge of −2, it has 4 As at 2.51 to 2.54 Å, where Ga had 4 As at 2.46 Å.", "The defect's own relaxation in HSE06 gained 0.00 eV at +2, 0.04 eV at +1, 0.00 eV at 0, 0.00 eV at −1 and 0.00 eV at −2.", "At a charge of −2 the defect can capture a hole from the valence-band top, which frees 0.97 eV. The atoms then move, by 1.4 amu^½ Å in mass-weighted distance, and give 0.11 eV to phonons, so the emission peaks at 0.85 eV. Of that relaxation, 0.03 eV is the correction for the cell's size, mostly for the ions' polarisation beyond it. The motion and its forces are only those within the cell. By the forces that set off that motion, the phonons' mean energy is 31 meV, and so the Huang–Rhys factor is 3.8. That makes the band 0.14 eV wide at half its height in the cold, and 0.19 eV at 300 K. The two states' parabolas cross 1.6 eV up, which is the classical barrier to capture without light. Any error in HSE06's gap passes into these energies. Stiff modes rule the phonons' mean energy, so the Huang–Rhys factor is a lower bound. This isn't the light of a transition within Au's own d or f shells, which wasn't calculated. This hybrid's light, as it's calculated here, wasn't checked against measurement.", "Where Au has a partly filled d or f shell, its levels are less sure, since its starting structures and spins come from semilocal functionals, and a hybrid too can misplace such a shell."], "on DD-RSH-CAM": ["Our DFT code then relaxed the perfect cell and seven of the defect's structures in DD-RSH-CAM, on the same lattice. The perfect cell's atoms moved by up to 0.01 Å, which gained 0.01 eV, and the defect's structures were given the same moves beforehand. The valence-band top and the gap of 2.01 eV are DD-RSH-CAM's by our DFT code for the crystal's own cell, whose atoms were relaxed likewise, but on a k-mesh and with its symmetry kept. That narrowed the gap by 0.01 eV. DD-RSH-CAM's share of exact exchange falls from 100% at short range to 10% at long range, which is the inverse of the crystal's electronic permittivity, and is half way between at 0.4 Å.", "At each structure's end our DFT code searched for a lower electronic state, with the net spin free. The atoms were held in that search, so it can miss a state that is lower only once they have moved. For the states that count it found none more than 0.03 eV lower.", "With r²SCAN, VASP also relaxed the states that are stable or nearly so in a larger supercell, of 96 atoms whose images lie 13.9 Å apart, and corrected them likewise. That changed their energies by +0.17 eV at +2, +0.08 eV at +1, +0.12 eV at 0, +0.13 eV at −1 and −0.06 eV at −2. In that cell they and the perfect crystal were last relaxed with four k-points in place of one, which by itself changed their energies by up to 0.08 eV, except that a state with a trapped or a widely spread carrier kept one, and takes that change from a state without it. DD-RSH-CAM wasn't run in that cell, and its energies at those charges are given the same changes. A still larger cell might move a level by up to as much again, either way. Any other charge takes the change of the nearest one that was repeated.", "As the Fermi level rises through the gap, the defect's charge goes from +1 to 0, then −1, then −2. (+1/0) lies 0.33 eV above the valence-band top and 1.68 eV below the conduction-band bottom. (0/−1) lies 0.58 eV above the valence-band top and 1.43 eV below the conduction-band bottom. (−1/−2) lies 1.01 eV above the valence-band top and 1.00 eV below the conduction-band bottom.", "Counting from the valence-band top, the study from r²SCAN's energies, in HSE06's gap of 1.8 eV, has (0/−1) at 0.61 eV; (−1/−2) at 1.04 eV. That puts (0/−1) 1.23 eV and (−1/−2) 0.80 eV below HSE06's conduction-band bottom.", "At a charge of 0, with two unpaired electrons and 57% of the atoms' spin on one Au and three As, it has 4 As at 2.49 to 2.56 Å, where Ga had 4 As at 2.46 Å. At a charge of +1, with one unpaired electron and 48% of the atoms' spin on one As and one Au, it has 4 As at 2.48 to 2.58 Å, where Ga had 4 As at 2.46 Å. At a charge of −1, with one unpaired electron and 58% of the atoms' spin on two As and one Au, it has 4 As at 2.51 to 2.54 Å, where Ga had 4 As at 2.46 Å. At a charge of −2, it has 4 As at 2.52 Å, where Ga had 4 As at 2.46 Å.", "The defect's own relaxation in DD-RSH-CAM gained 0.01 eV at +2, 0.05 eV at +1, 0.00 eV at 0, 0.00 eV at −1 and 0.00 eV at −2.", "At a charge of −2 the defect can capture a hole from the valence-band top, which frees 1.01 eV. The atoms then move, by 1.5 amu^½ Å in mass-weighted distance, and give 0.13 eV to phonons, so the emission peaks at 0.89 eV. Of that relaxation, 0.03 eV is the correction for the cell's size, mostly for the ions' polarisation beyond it. The motion and its forces are only those within the cell. By the forces that set off that motion, the phonons' mean energy is 31 meV, and so the Huang–Rhys factor is 4.2. That makes the band 0.15 eV wide at half its height in the cold, and 0.20 eV at 300 K. The two states' parabolas cross 1.5 eV up, which is the classical barrier to capture without light. Any error in DD-RSH-CAM's gap passes into these energies. Stiff modes rule the phonons' mean energy, so the Huang–Rhys factor is a lower bound. This isn't the light of a transition within Au's own d or f shells, which wasn't calculated. This hybrid's light, as it's calculated here, wasn't checked against measurement.", "Where Au has a partly filled d or f shell, its levels are less sure, since its starting structures and spins come from semilocal functionals, and a hybrid too can misplace such a shell.", "The search can miss holes that are trapped on separate anions, and the hybrid was given a further start for them only where its notes say so, on one choice of atoms. So a state with several holes may lie lower than any here, by some tenths of an eV or more, which would move or add levels on the valence band's side."]}, "run_times": ["HSE06 single point, with a search for lower states, in our DFT code (48 atoms): 12 s on one H200.", "HSE06 relaxation, with a search for lower states, in our DFT code (48 atoms): 17 s on one H200.", "HSE06 band edges of the host in our DFT code, 2 runs (4 atoms): 5 to 9 s each on 16 vCPUs (AMD EPYC).", "HSE06 relaxation of the host's own cell in our DFT code (4 atoms): 9 s on 8 vCPUs (AMD EPYC).", "HSE06 relaxation, with a search for lower states, in our DFT code, 7 runs (48 atoms): 216 to 1,543 s each on 8 vCPUs (AMD EPYC, Intel Xeon).", "DD-RSH-CAM single point, with a search for lower states, in our DFT code (48 atoms): 21 s on one H200.", "DD-RSH-CAM relaxation, with a search for lower states, in our DFT code (48 atoms): 13 s on one H100.", "DD-RSH-CAM band edges of the host in our DFT code, 2 runs (4 atoms): 5 to 10 s each on 16 vCPUs (AMD EPYC).", "DD-RSH-CAM relaxation of the host's own cell in our DFT code (4 atoms): 11 s on 8 vCPUs (AMD EPYC).", "DD-RSH-CAM relaxation, with a search for lower states, in our DFT code, 7 runs (48 atoms): 453 to 2,213 s each on 8 vCPUs (AMD EPYC, Intel Xeon).", "HSE06 single point, with a search for lower states, in our DFT code (48 atoms): 277 s on 8 vCPUs (AMD EPYC).", "DD-RSH-CAM single point, with a search for lower states, in our DFT code (48 atoms): 316 s on 8 vCPUs (AMD EPYC).", "HSE06 single point of a reference in our DFT code, 2 runs (1 to 4 atoms): 9 to 31 s each on 8 vCPUs (AMD EPYC).", "r²SCAN single point, with a search for lower states, in our DFT code, 4 runs (48 atoms): 42 to 151 s each on 8 vCPUs (AMD EPYC, Intel Xeon).", "r²SCAN single point of a reference in our DFT code, 2 runs (1 to 4 atoms): 3 s each on 8 vCPUs (AMD EPYC).", "G₀W₀ of the host in our DFT code (4 atoms): 8 s on 16 vCPUs (AMD EPYC).", "G₀W₀ of a doped supercell in our DFT code (48 atoms): 39 s on 16 vCPUs (AMD EPYC)."]}